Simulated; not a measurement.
{"material": "ZnO with Be on 25% of the cation sites, as a (0001) film at +1% biaxial strain", "series": ["ZnO with n Be on cation sites, in a cell of 48 formula units, as a film at +1% strain: the number n changes", "ZnO with 12 Be on cation sites, in a cell of 48 formula units, as a film: the strain changes", "ZnO with 12 X on cation sites, in a cell of 48 formula units, as a film at +1% strain: the element X changes"], "method": "Plane-wave PAW DFT in our DFT code, with static nuclei, in a neutral periodic cell of 48 formula units, Zn36Be12O48. Structures were searched with the learned potential PET-MAD, which also proposed the steps, and relaxed on r²SCAN+rVV10's forces at the k-point (¼, ¼, ¼). Values in r²SCAN, PBEsol and LDA are each relaxed again in that functional, on its own lattice, and HSE06's are single points on the r²SCAN+rVV10 structures. Energies, gaps and charges are taken on four k-points that include Γ, after a search for lower electronic states, which also tries spin in the main method, and in the others if the gap is narrow. A gap is between the last filled and the first empty level there, a defect's included. The smooth cutoff is centred at 570 eV, or 510 eV in HSE06. The film is a bulk cell with no surfaces, whose plane is held at this strain from the same composition's stress-free wurtzite phase (positive is tensile). Its height is free. The cations are in one fixed quasi-random arrangement. VASP 6.6.1 repeated the r²SCAN+rVV10 points at (¼, ¼, ¼) and 600 eV. Coordinations are Hoppe's effective ones, with their weighted bond lengths. The layered structure is the wurtzite's own cell, relaxed with each column's mean buckling held at zero, so it needn't be a minimum. Two cells' levels are lined up by the mean electrostatic potential at their O atoms. There is no vibrational, surface or interface energy.", "known_errors": ["The checks against measurements give mean differences, for r²SCAN+rVV10 unless another method is named. Our marks were set beforehand. A value's is in brackets, and changes between compositions or stresses have to be within 50% of their size, with 80% going the right way.", "The lattice constant a, against AlScN and GaScN films: 0.8% off on 13 values (mark 1%); the changes are 31% off; 9 of 9 go the right way. This met our marks.", "The ratio c/a, against AlScN, AlBN, GaScN and ZnMgO films: 0.9% off on 20 values (mark 1.5%); the changes are 33% off; 12 of 12 go the right way. This met our marks.", "The HSE06 gap, against AlScN, AlBN, AlYN and ZnMgO films: 12% off on 13 values (mark 10%); the changes are 39% off; 7 of 8 go the right way. This missed our marks.", "The dopant's share past which rock salt is lower than wurtzite, against where it first appears in films: 33% off on 4 values (mark 25%). This missed our marks. It's 49% against 35 to 40% in AlScN, 37% against 58% in ZnMgO, and 19% against 30% in AlCrN.", "Other dopants weren't checked, nor the effects of vacancies or strain.", "VASP's r²SCAN+rVV10 differs by 1% on 7 energies (of 339 meV per formula unit on average).", "In undoped crystals, on 33 energies (of 350 meV per formula unit on average), the differences from the RPA are 3% for r²SCAN+rVV10, 5% for r²SCAN, 9% for PBEsol, 6% for LDA and 4% for HSE06.", "A doped cell's stress-free phases are searched twice, the second time harder. So a lower form may remain.", "Another quasi-random arrangement of the dopants changed 36 energies between phases by 5% on average, and 27 meV per formula unit at most."], "energy_over_the_wurtzite_phase_meV_per_formula_unit": {"layered hexagonal (held flat)": {"r²SCAN+rVV10": 206.1, "r²SCAN": 198.4, "PBEsol": 205.2, "LDA": 226.2, "HSE06": 208.3, "r²SCAN+rVV10 in VASP": 204.9, "methods_agree_on_the_sign": "yes"}}, "lowest_of_these": {"r²SCAN+rVV10": "wurtzite", "r²SCAN": "wurtzite", "PBEsol": "wurtzite", "LDA": "wurtzite", "HSE06": "wurtzite", "r²SCAN+rVV10 in VASP": "wurtzite"}, "changes": {"from": "ZnO with Be on 25% of the cation sites, as a (0001) film at 0% biaxial strain", "the layered hexagonal (held flat) phase's energy over the wurtzite phase's, in meV per formula unit": {"r²SCAN+rVV10": -29.3, "r²SCAN": -25.4, "PBEsol": -26.1, "LDA": -31.0, "HSE06": -23.6, "methods_agree_on_the_sign": "yes"}, "the wurtzite phase's gap, in eV": {"r²SCAN+rVV10": 0.0, "r²SCAN": 0.0, "PBEsol": 0.0, "LDA": 0.0, "HSE06": -0.01, "methods_agree_on_the_sign": "too close to tell"}, "the wurtzite phase's last filled and first empty levels, in eV": {"HSE06": [-0.04, -0.05]}}, "phases": {"wurtzite": {"search": "PET-MAD relaxed 17 starts, of which 17 kept this phase, and r²SCAN+rVV10 refined 1.", "r²SCAN+rVV10": {"a_A": 3.12, "c_A": 4.929, "c_over_a": 1.58, "mean_u": 0.3845, "least_and_most_buckling_of_a_column_A": [0.48, 0.81], "volume_per_cation_site_A3": 20.77, "by_element": {"Zn": {"coordination": 4.0, "bond_A": 1.965, "bader_charge_e": 1.29}, "Be": {"coordination": 3.9, "bond_A": 1.693, "bader_charge_e": 1.76}, "O": {"coordination": 3.4, "bond_A": 1.851, "bader_charge_e": -1.41}}, "mean_stress_in_the_plane_GPa": 2.6}, "r²SCAN": {"a_A": 3.128, "c_A": 4.944}, "PBEsol": {"a_A": 3.123, "c_A": 4.947}, "LDA": {"a_A": 3.085, "c_A": 4.892}, "gap_eV": {"r²SCAN+rVV10": 2.09, "r²SCAN": 2.12, "PBEsol": 1.56, "LDA": 1.69, "HSE06": 3.41}}, "layered hexagonal (held flat)": {"r²SCAN+rVV10": {"a_A": 3.12, "c_A": 4.882, "c_over_a": 1.565, "mean_u": 0.5, "least_and_most_buckling_of_a_column_A": [0.0, 0.0], "volume_per_cation_site_A3": 20.57, "by_element": {"Zn": {"coordination": 3.5, "bond_A": 1.918, "bader_charge_e": 1.3}, "Be": {"coordination": 3.0, "bond_A": 1.574, "bader_charge_e": 1.76}, "O": {"coordination": 2.6, "bond_A": 1.75, "bader_charge_e": -1.42}}, "mean_stress_in_the_plane_GPa": -8.3}, "r²SCAN": {"a_A": 3.128, "c_A": 4.95}, "PBEsol": {"a_A": 3.123, "c_A": 4.936}, "LDA": {"a_A": 3.085, "c_A": 4.844}, "gap_eV": {"r²SCAN+rVV10": 2.15, "r²SCAN": 2.16, "PBEsol": 1.65, "LDA": 1.8, "HSE06": 3.52}, "last_filled_and_first_empty_levels'_shifts_from_the_wurtzite_phase_eV": {"HSE06": [0.08, 0.19]}}}, "r²SCAN+rVV10_structure_of_the_wurtzite_phase": {"cell_A": [[9.359, 0.0, 0.0], [0.0, 10.806, 0.0], [0.0, 0.0, 9.859]], "fractional_positions": {"Zn": "0.0078 0.9872 0.9975; 0.1814 0.2441 0.9921; 0.9956 0.1730 0.2460; 0.1705 0.4254 0.2565; 0.0094 0.9964 0.5004; 0.1797 0.2483 0.5067; 0.0052 0.1631 0.7499; 0.1816 0.4197 0.7404; 0.0015 0.5055 0.0063; 0.0050 0.6731 0.2368; 0.1813 0.9113 0.2476; 0.0040 0.5054 0.4925; 0.1848 0.7486 0.4981; 0.0116 0.6707 0.7605; 0.1892 0.9130 0.7539; 0.3387 0.1635 0.2442; 0.4985 0.4233 0.2473; 0.4856 0.2530 0.5097; 0.3395 0.5040 0.9897; 0.4903 0.7544 0.0075; 0.4965 0.9079 0.2473; 0.4882 0.7469 0.4955; 0.4902 0.9178 0.7553; 0.8261 0.2484 0.0029; 0.6577 0.1770 0.2349; 0.6546 0.0054 0.4965; 0.8296 0.2543 0.4937; 0.6508 0.1719 0.7590; 0.8271 0.4177 0.7477; 0.6547 0.4905 0.0093; 0.8244 0.7529 0.0030; 0.8232 0.9151 0.2448; 0.6554 0.4977 0.4954; 0.8295 0.7494 0.4987; 0.6505 0.6544 0.7482; 0.8251 0.9156 0.7573", "Be": "0.1862 0.7521 0.0028; 0.3471 0.0000 0.9994; 0.4938 0.2408 0.9903; 0.3357 0.0047 0.5044; 0.3381 0.1665 0.7552; 0.4905 0.4115 0.7520; 0.3419 0.6578 0.2498; 0.3377 0.5035 0.5014; 0.3354 0.6649 0.7512; 0.6530 0.0060 0.0067; 0.8311 0.4267 0.2562; 0.6648 0.6597 0.2571", "O": "0.0032 0.9951 0.1976; 0.1702 0.2560 0.1918; 0.0048 0.1702 0.4463; 0.1911 0.4258 0.4599; 0.0068 0.9868 0.7014; 0.1905 0.2387 0.7080; 0.9995 0.1619 0.9493; 0.1665 0.4175 0.9395; 0.9820 0.4938 0.2055; 0.1992 0.7388 0.1772; 0.0071 0.6781 0.4360; 0.1945 0.9250 0.4494; 0.0005 0.5008 0.6916; 0.1932 0.7373 0.6952; 0.0234 0.6901 0.9625; 0.1979 0.9066 0.9551; 0.3392 0.0008 0.1631; 0.4902 0.2612 0.1567; 0.3356 0.1441 0.4399; 0.4728 0.4230 0.4446; 0.3382 0.0244 0.6772; 0.4735 0.2610 0.7062; 0.3521 0.1500 0.9294; 0.4954 0.3930 0.9234; 0.3341 0.5199 0.1869; 0.5008 0.7259 0.2080; 0.3339 0.6420 0.4214; 0.4754 0.9235 0.4472; 0.3540 0.5127 0.6867; 0.4763 0.7434 0.6971; 0.3199 0.6757 0.9231; 0.5009 0.9325 0.9556; 0.6580 0.0040 0.1740; 0.8285 0.2787 0.2019; 0.6545 0.1756 0.4335; 0.8314 0.4240 0.4247; 0.6595 0.0027 0.6926; 0.8294 0.2444 0.6931; 0.6443 0.1584 0.9587; 0.8317 0.4204 0.9433; 0.6820 0.5092 0.2091; 0.8072 0.7381 0.2018; 0.6611 0.6675 0.4255; 0.8295 0.9223 0.4433; 0.6382 0.4791 0.6947; 0.8281 0.7410 0.6991; 0.6566 0.6617 0.9446; 0.8051 0.9310 0.9562"}}, "run_times": ["one phase's search with PET-MAD, and its r²SCAN+rVV10 relaxations in our DFT code, 2 runs (96 atoms): 110 to 216 s each on 8 vCPUs (AMD EPYC, Intel Xeon).", "one phase's r²SCAN+rVV10 relaxations in our DFT code as a clamped film, with starts and steps from PET-MAD (96 atoms): 65 s on 8 vCPUs (AMD EPYC).", "one route's r²SCAN+rVV10 relaxations and elastic bands in our DFT code, with starts and steps from PET-MAD (96 atoms): 678 s on 8 vCPUs (AMD EPYC 9755).", "r²SCAN+rVV10 single points in our DFT code, with a search for lower electronic states and Bader charges (96 atoms): 437 s on 8 vCPUs (AMD EPYC 9755).", "the phases, bands and saddle relaxed again in r²SCAN, in our DFT code, with steps from PET-MAD (96 atoms): 600 s on 8 vCPUs (AMD EPYC 9755).", "r²SCAN single points in our DFT code, with a search for lower electronic states (96 atoms): 74 s on 8 vCPUs (AMD EPYC 9755).", "the phases, bands and saddle relaxed again in PBEsol, in our DFT code, with steps from PET-MAD (96 atoms): 419 s on 8 vCPUs (AMD EPYC 9755).", "PBEsol single points in our DFT code, with a search for lower electronic states (96 atoms): 58 s on 8 vCPUs (AMD EPYC 9755).", "the phases, bands and saddle relaxed again in LDA, in our DFT code, with steps from PET-MAD (96 atoms): 388 s on 8 vCPUs (AMD EPYC 9755).", "LDA single points in our DFT code, with a search for lower electronic states (96 atoms): 86 s on 8 vCPUs (AMD EPYC 9755).", "HSE06 single points in our DFT code, with a search for lower electronic states (96 atoms): 30 s on one H100."]}